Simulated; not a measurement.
{"formula": "BiCdS2Br", "space_group": "C2/m", "property": "spin–orbit splittings at the band edges", "method": {"name": "r²SCAN with spin–orbit coupling", "program": "dft", "known_error": "In our tests on 11 semiconductors with no atom heavier than tellurium, r²SCAN's split-off energies were typically 5% under the measured ones (in Carrier and Wei, arXiv:cond-mat/0403409), while its gaps are usually too narrow, and its spin splittings have had only one test against measurement (Sakano et al., arXiv:1205.3005)."}, "notes": ["The bands, and so the gap, were made self-consistent with spin–orbit coupling, with no atom moved.", "The crystal has an inversion, which with time reversal keeps every level twofold, so no band's spins are split.", "Coordinates of k are in the reciprocal axes of the conventional cell.", "The remaining notes are on the crystal's structure and ground state.", "Without spin–orbit coupling, the gap in r²SCAN of a compound of Pb, Bi or Po can be far wider than the real one, as it is in PbTe and Bi₂Te₃.", "With spin–orbit coupling a gap in r²SCAN is usually too narrow, so it needn't be nearer the real one than the gap without."], "values": {"r²SCAN_gap_without_the_coupling_eV": 2.15, "r²SCAN_gap_with_the_coupling_eV": 1.72, "valence_top_at": "zone-boundary point k = (1, 0, 0)", "conduction_bottom_at": "near k = (0.75, 0, −0.04)", "valence_spin_splitting_meV": 0, "valence_spin_splitting_coefficient_α_eV_Å": 0, "conduction_spin_splitting_meV": 0, "conduction_spin_splitting_coefficient_α_eV_Å": 0}, "structure": {"cell": {"a": 13.073, "b": 4.03, "c": 9.656, "beta": 91.58}, "sites": [["Bi", "4i", 0.283, 0, 0.1941], ["Cd", "2a", 0, 0, 0], ["Cd", "2c", 0, 0, 0.5], ["S", "4i", 0.0812, 0, 0.7564], ["S", "4i", 0.3563, 0, 0.9464], ["Br", "4i", 0.3625, 0, 0.57]], "relaxed_in": "r²SCAN", "starting_structure": "a measured one from the Crystallography Open Database"}, "ground_state": {"method": "r²SCAN", "program": "dft", "energy_above_hull_meV_per_atom": 0, "magnetic_order": "none"}, "notes_on_the_results": {"notes": ["Without the coupling, neither edge is a threefold level that lies clear of the other bands, so no split-off energy is given."]}, "run_times": {"this_property": ["r²SCAN+SOC single point with band energies (10 atoms, 40 k-points, with a search for the band edges over many further k-points): 14 s on 16 vCPUs (AMD EPYC)."]}}